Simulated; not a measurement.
{"formula": "KReO4", "space_group": "I4_1/a", "property": "quasiparticle band gap", "method": {"name": "G₀W₀ from r²SCAN with the DFT code's correction for the incomplete basis, without phonons or spin–orbit coupling, but for the values that name the coupling", "program": "The DFT code, with the basis correction from", "known_error": "In our tests on 13 compounds of Ru, Pd, Os, Ir or Pt, G₀W₀ from r²SCAN with the basis correction and the self-energy's diagonal alone missed 8 measured band gaps by 0.1 eV on average (by 13% in the median) and by 0.3 at worst, and was too wide in 5 and too narrow in 3. It lay from 0.12 eV below to 0.54 eV above the 5 measured optical gaps, which excitons can lower, and differed from them by 10% in the median. Spin–orbit coupling was included in those tests. No compound of Re was in those tests. No compound in those tests contains O, or has a measured gap over 2 eV, so the error may be larger here. In our tests on 47 oxides of early transition metals, with an extrapolated basis, G₀W₀ from r²SCAN was nearly always too wide: by 0.3 eV on average against ten band gaps, and by 1.2 against 37 edges of absorption."}, "notes": ["For the gap with spin–orbit coupling, each band edge is moved as the coupling moves it in r²SCAN.", "Excitons absorb light below this gap: by some tens of meV in a covalent semiconductor, by up to several tenths of an eV in an oxide, and by 1 to 4 eV where molecular ions or separate groups, such as NO₂⁻ or VO₄³⁻, hold them.", "Coordinates of k are in the reciprocal axes of the conventional cell."], "values": {"band_gap_eV": 7.16, "gap_type": "direct, or nearly so", "valence_top_at": "Γ", "conduction_bottom_at": "Γ", "least_direct_gap_eV": 7.16, "numerical_error_eV": 0.25, "quasiparticle_weight_at_valence_top": 0.77, "quasiparticle_weight_at_conduction_bottom": 0.82, "gap_between_the_same_states_in_r²SCAN_eV": 4.59, "gap_between_the_same_states_with_bare_exchange_eV": 14.2, "band_gap_with_spin_orbit_eV": 7.12, "least_direct_gap_with_spin_orbit_eV": 7.12}, "structure": {"origin_choice": 2, "cell": {"a": 5.699, "c": 12.495}, "sites": [["K", "4a", 0, 0.25, 0.125], ["Re", "4b", 0, 0.25, 0.625], ["O", "16f", 0.1244, 0.0336, 0.7039]], "relaxed_in": "r²SCAN", "starting_structure": "a measured one from the Crystallography Open Database"}, "ground_state": {"method": "r²SCAN", "program": "dft", "energy_above_hull_meV_per_atom": 0, "band_gap_eV": 4.59, "band_gap_with_spin_orbit_eV": 4.55, "magnetic_order": "none"}, "notes_on_the_results": {"notes": ["Other k-points, in another valley or along a flat band, lie so near an edge in energy that whether the gap is direct is too close to tell. Taken at face value, the valence band is 0.03 eV lower at a point near k = (0.13, 0.25, 0.25) than at Γ, and the conduction band is 0.05 eV higher at a point near k = (0, 0, 0.5) than at Γ.", "On 32 k-points, with the screening and the empty bands cut off at 100 eV, G₀W₀'s gap is an unconverged 7.25 eV between the final edge states. Extrapolating the mesh, from 16 and 32 points, changes that by 0.00 eV. The DFT code's own correction for the incomplete basis, taken from two further runs on that finer mesh, one without it and one with it and with the program's own choice of bands and screening cutoff, changes it by −0.09 eV. The numerical error is about ±0.25 eV, mostly from the basis. The basis's share of that error isn't measured for this crystal, but is taken as 40% of the correction, and at least 0.25 eV.", "The compact d levels of Re converge very slowly with the basis in GW, so where they form a band edge, the gap rests on the DFT code's correction for that basis, and may be off by a few tenths of an eV. Its accuracy isn't established for Re, where the error may be larger.", "As is usual, this G₀W₀ takes only the self-energy's diagonal, and linearises the quasiparticle equation. The weights Z are from the runs without the basis correction.", "The DFT code gives the quasiparticle levels and their correction for the basis, and our own scripts extrapolate them in k-points and interpolate them onto a denser mesh of k-points.", "The remaining notes are on the crystal's structure and ground state.", "An estimate puts this formula's other structure higher. It rests on a stored DFT result in the DFT code's r²SCAN+rVV10, shifted by a fit to the scale of the DFT code's r²SCAN. Only the shift depends on a structure that a learned potential relaxed."]}, "run_times": {"this_property": ["G₀W₀@r²SCAN quasiparticle energies with their ground state, 2 runs (12 atoms, 509 bands, 100 eV screening cutoff): 18 s (16 k-points) and 34 s (32 k-points) on 4 vCPUs (AMD EPYC).", "G₀W₀@r²SCAN quasiparticle energies without the basis correction, with their ground state (12 atoms, 32 k-points, 509 bands, 100 eV screening cutoff): 1.8 min on 4 vCPUs (Intel Xeon).", "G₀W₀@r²SCAN quasiparticle energies with the basis correction, with their ground state (12 atoms, 32 k-points, 330 bands, 101 eV screening cutoff): 88 s on 4 vCPUs (Intel Xeon).", "r²SCAN+SOC single point with band energies (12 atoms, 4×4×4 k-mesh, with a search for the band edges over many further k-points): 8 s on 16 vCPUs (AMD EPYC).", "Together these used 19 vCPU-minutes."]}}